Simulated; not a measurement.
{"material": "amorphous Ti₀.₈Sc₀.₂O₁.₆₃N₀.₁₈ on Si₃Ge", "family": "amorphous insulators on silicon, germanium and other cubic channels", "design": {"channel": "Si3Ge", "host": "Ti", "guest": "Sc", "share": 0.2, "nitrogen": 0.1}, "what": "one cell of amorphous Ti₀.₈Sc₀.₂O₁.₆₃N₀.₁₈", "formula": "Sc8Ti32N8O64", "method": "Quenched from the melt with the learned potential PET-MAD, which also gave the vibrations, and relaxed with its cell in r²SCAN (our DFT code). The gap with vibrations is from one snapshot, so its difference from the gap at rest is noisy. A gap is at Γ. It passes over one filled level for every 20 anions, and up to as many empty ones that are spread over fewer than ten atoms. The number of empty levels that are passed over is 0 in r²SCAN, 0 in HSE06, and in dielectric-dependent PBE0 0 at rest and 1 in the snapshot. So those four gaps may not all end on the same level. With no empty level passed over in each, and the same filled ones, the gaps would be 2.81, 3.86, 4.18 and 3.94 eV. Our DFT code is version 0.2.0, and VASP is version 6.6.1, in our patched build r10. PET-MAD gives forces in two ways, as the gradient of its energy and by a quicker direct prediction, which needn't agree with it. This cell was quenched with the gradient, and the glasses in the method's own check against measurements with the direct forces. The optical permittivity is from r²SCAN in VASP.", "check_against_measurements": {"summary": "This method failed its check, against internal photoemission from one group on 12 channels and photoemission from seven groups on silicon. Between channels, a change in the insulator's conduction edge over the channel's valence edge was 0.68 eV off (root mean square), where 0.5 was allowed and predicting no change gives 0.70. A change of insulator was 0.69 eV off for electrons, against 0.64, and 0.87 for holes, against 0.92. Without silica, both were about twice as far off as predicting no change. Against internal photoemission, the conduction edges of insulators other than silica lay 0.5 eV too low on silicon, on average, and 0.5 eV too high on germanium. Barriers for holes were 0.7 eV too high on average, and Al₂O₃'s and HfO₂'s on silicon 0.9 to 2.3 eV too high. Nine of the alloy channels weren't compared, SiGe among them. The channel's gap, which the barrier for electrons subtracts, is unchecked, as are the density, the permittivity and the bonds.", "properties": {}}, "caveats": ["By our own rule, a cell is partly crystallised if its cations' strongest Bragg peak is over half a perfect crystal's. Glassy ones have 0.15 to 0.4 of it, and some lie between.", "The hybrid's gaps of these glasses can miss those of real films by about 2 eV either way. Silica's is 9.9 eV against a measured 8.9 (Afanas'ev and Stesmans, 2000)."], "quench_ps": 14.4, "partly_crystallised": false, "density_g_cm3": 3.4, "optical_permittivity_zz": 4.993, "gap_ev": {"r2scan": 2.813, "hse06": 3.858, "dielectric_dependent_pbe0": 4.182, "dielectric_dependent_pbe0_with_vibrations": 4.023}, "cations": {"Sc": {"anions_around": 6.0, "median_bond_angstrom": 2.107}, "Ti": {"anions_around": 5.344, "median_bond_angstrom": 1.93}}, "largest_force_left_ev_angstrom": 0.02, "structure_from_learned_potential": {"lattice_angstrom": [[11.37, 0.0, 0.0], [0.0, 11.37, 0.0], [0.0, 0.0, 11.37]], "sites_fractional": [["Ti", 0.6406, 0.1217, 0.8852], ["Sc", 0.1897, 0.8049, 0.2506], ["O", 0.5505, 0.4118, 0.0823], ["Ti", 0.6866, 0.7354, 0.2444], ["N", 0.3314, 0.3042, 0.7313], ["O", 0.8247, 0.7968, 0.7422], ["Ti", 0.2122, 0.3897, 0.6541], ["Ti", 0.744, 0.9442, 0.7377], ["Ti", 0.4561, 0.1542, 0.131], ["O", 0.7705, 0.2106, 0.8885], ["Ti", 0.8265, 0.4706, 0.3205], ["O", 0.7213, 0.4273, 0.939], ["O", 0.9979, 0.0017, 0.5584], ["O", 0.6707, 0.3397, 0.6448], ["O", 0.2975, 0.2141, 0.1638], ["O", 0.0255, 0.7628, 0.8963], ["O", 0.1319, 0.2307, 0.6138], ["O", 0.7284, 0.4043, 0.2104], ["O", 0.8801, 0.0589, 0.2966], ["Ti", 0.8265, 0.5136, 0.845], ["O", 0.065, 0.4443, 0.572], ["O", 0.8622, 0.2192, 0.105], ["O", 0.9985, 0.0064, 0.9757], ["Ti", 0.4247, 0.6937, 0.2841], ["O", 0.0361, 0.7562, 0.5912], ["Ti", 0.538, 0.0521, 0.6348], ["N", 0.3564, 0.766, 0.1388], ["O", 0.6059, 0.6504, 0.9269], ["O", 0.434, 0.5128, 0.2825], ["O", 0.5594, 0.7981, 0.3397], ["O", 0.7362, 0.6194, 0.3227], ["Ti", 0.3343, 0.4286, 0.8673], ["Ti", 0.9748, 0.7427, 0.7402], ["Ti", 0.0809, 0.0905, 0.6814], ["O", 0.445, 0.6969, 0.7381], ["O", 0.6279, 0.6665, 0.5603], ["Ti", 0.3619, 0.6605, 0.6014], ["Ti", 0.4305, 0.9699, 0.3491], ["O", 0.5589, 0.6691, 0.1607], ["Sc", 0.2998, 0.4918, 0.4066], ["Sc", 0.924, 0.9433, 0.4138], ["Ti", 0.3556, 0.9247, 0.0644], ["O", 0.4604, 0.8415, 0.9476], ["O", 0.8158, 0.7757, 0.1566], ["O", 0.3378, 0.8408, 0.3517], ["O", 0.8793, 0.3774, 0.7698], ["Sc", 0.0639, 0.3076, 0.4498], ["O", 0.3837, 0.082, 0.9841], ["N", 0.7008, 0.0974, 0.6816], ["Ti", 0.8108, 0.2343, 0.695], ["Sc", 0.6271, 0.7046, 0.7453], ["O", 0.6904, 0.9685, 0.8856], ["O", 0.3094, 0.2961, 0.9543], ["O", 0.1943, 0.1059, 0.812], ["Sc", 0.3612, 0.8542, 0.7876], ["Ti", 0.6478, 0.489, 0.553], ["O", 0.7716, 0.8537, 0.4441], ["Ti", 0.1341, 0.8789, 0.5539], ["Ti", 0.9269, 0.6689, 0.1057], ["N", 0.6136, 0.8775, 0.6677], ["Ti", 0.5017, 0.3156, 0.6702], ["O", 0.082, 0.1828, 0.1416], ["O", 0.3983, 0.5592, 0.9684], ["O", 0.6324, 0.4327, 0.4059], ["N", 0.4592, 0.1842, 0.5693], ["O", 0.827, 0.5001, 0.5001], ["O", 0.2046, 0.4783, 0.7932], ["O", 0.2365, 0.6336, 0.2995], ["O", 0.5331, 0.9712, 0.4827], ["O", 0.8807, 0.5937, 0.9732], ["Ti", 0.9197, 0.4541, 0.6214], ["Ti", 0.2059, 0.1102, 0.2479], ["N", 0.9399, 0.5463, 0.2227], ["O", 0.2497, 0.885, 0.9276], ["O", 0.0784, 0.9153, 0.7395], ["O", 0.9418, 0.1346, 0.7579], ["O", 0.1629, 0.4505, 0.0995], ["Ti", 0.5708, 0.4928, 0.9446], ["O", 0.1367, 0.4359, 0.3397], ["Ti", 0.0911, 0.9078, 0.9003], ["Sc", 0.947, 0.1681, 0.9472], ["O", 0.2728, 0.7949, 0.6252], ["Ti", 0.5588, 0.4079, 0.2548], ["N", 0.3215, 0.0907, 0.374], ["Ti", 0.2995, 0.1652, 0.5203], ["O", 0.2682, 0.327, 0.4833], ["O", 0.4117, 0.0133, 0.7443], ["O", 0.4086, 0.6546, 0.4524], ["O", 0.0923, 0.8701, 0.3925], ["Ti", 0.3421, 0.1534, 0.8373], ["O", 0.4979, 0.4231, 0.8211], ["O", 0.7162, 0.5532, 0.7349], ["Ti", 0.9446, 0.1897, 0.2429], ["O", 0.522, 0.1919, 0.7995], ["O", 0.2199, 0.0258, 0.5835], ["O", 0.9171, 0.3234, 0.3357], ["N", 0.4599, 0.0024, 0.1842], ["Ti", 0.6307, 0.8217, 0.501], ["O", 0.9462, 0.5831, 0.7335], ["O", 0.0691, 0.2896, 0.9396], ["Sc", 0.7149, 0.3033, 0.063], ["O", 0.0886, 0.1596, 0.3558], ["O", 0.4915, 0.461, 0.5894], ["Ti", 0.171, 0.2976, 0.0543], ["O", 0.2142, 0.9663, 0.1649], ["O", 0.5189, 0.2572, 0.2503], ["O", 0.0808, 0.707, 0.1442], ["Ti", 0.1124, 0.5411, 0.2211], ["O", 0.2668, 0.5344, 0.5824], ["O", 0.5972, 0.1692, 0.0365], ["Ti", 0.4624, 0.6997, 0.0244], ["O", 0.8967, 0.2832, 0.572]]}, "structure_after_r2scan": {"lattice_angstrom": [[11.504, -0.354, -0.191], [-0.354, 11.282, -0.202], [-0.191, -0.202, 11.408]], "sites_fractional": [["Ti", 0.6307, 0.1283, 0.8864], ["Sc", 0.1998, 0.8022, 0.2549], ["O", 0.5754, 0.4384, 0.0789], ["Ti", 0.701, 0.7334, 0.2706], ["N", 0.3279, 0.298, 0.7302], ["O", 0.8196, 0.8138, 0.7459], ["Ti", 0.2079, 0.3828, 0.6618], ["Ti", 0.7617, 0.973, 0.744], ["Ti", 0.4548, 0.1569, 0.1248], ["O", 0.7632, 0.2224, 0.8896], ["Ti", 0.8342, 0.4524, 0.328], ["O", 0.7456, 0.4433, 0.955], ["O", 0.9578, 0.0186, 0.5203], ["O", 0.6671, 0.3478, 0.6517], ["O", 0.2924, 0.208, 0.1567], ["O", 0.0536, 0.7728, 0.8483], ["O", 0.1078, 0.235, 0.6205], ["O", 0.7282, 0.3685, 0.2318], ["O", 0.884, 0.0391, 0.2717], ["Ti", 0.8427, 0.5306, 0.8547], ["O", 0.062, 0.4442, 0.574], ["O", 0.8665, 0.217, 0.0993], ["O", 0.0011, 0.9969, 0.9541], ["Ti", 0.4255, 0.6933, 0.2854], ["O", 0.0175, 0.7593, 0.5652], ["Ti", 0.538, 0.0365, 0.6286], ["N", 0.3582, 0.7658, 0.141], ["O", 0.6064, 0.6745, 0.9334], ["O", 0.4384, 0.5235, 0.2804], ["O", 0.5636, 0.7655, 0.3611], ["O", 0.73, 0.5892, 0.291], ["Ti", 0.3437, 0.4303, 0.874], ["Ti", 0.9639, 0.7585, 0.7177], ["Ti", 0.0344, 0.0856, 0.643], ["O", 0.4498, 0.7105, 0.734], ["O", 0.6401, 0.6615, 0.5753], ["Ti", 0.3522, 0.6661, 0.6061], ["Ti", 0.4298, 0.9861, 0.352], ["O", 0.5685, 0.6956, 0.1639], ["Sc", 0.3116, 0.4862, 0.4127], ["Sc", 0.9226, 0.9114, 0.3727], ["Ti", 0.3524, 0.9165, 0.0668], ["O", 0.4603, 0.8481, 0.9559], ["O", 0.8503, 0.784, 0.2152], ["O", 0.3499, 0.8437, 0.3567], ["O", 0.8807, 0.3875, 0.7748], ["Sc", 0.0693, 0.3052, 0.4467], ["O", 0.3854, 0.081, 0.9836], ["N", 0.6771, 0.1099, 0.6942], ["Ti", 0.7922, 0.2473, 0.703], ["Sc", 0.6369, 0.7222, 0.7548], ["O", 0.7039, 0.9826, 0.8866], ["O", 0.3107, 0.295, 0.9556], ["O", 0.2013, 0.0801, 0.8197], ["Sc", 0.3652, 0.8549, 0.8003], ["Ti", 0.6379, 0.4858, 0.5528], ["O", 0.7686, 0.8288, 0.4239], ["Ti", 0.1372, 0.8715, 0.5504], ["Ti", 0.9295, 0.6627, 0.1386], ["N", 0.6269, 0.8859, 0.6616], ["Ti", 0.4958, 0.3103, 0.6769], ["O", 0.0782, 0.1692, 0.1316], ["O", 0.4048, 0.5615, 0.9733], ["O", 0.6148, 0.4357, 0.4084], ["N", 0.4544, 0.1732, 0.5743], ["O", 0.8244, 0.492, 0.4974], ["O", 0.213, 0.4744, 0.8004], ["O", 0.2457, 0.6302, 0.301], ["O", 0.5451, 0.9666, 0.4725], ["O", 0.8955, 0.624, 0.9846], ["Ti", 0.9195, 0.4506, 0.6206], ["Ti", 0.2042, 0.1055, 0.2411], ["N", 0.9482, 0.5297, 0.234], ["O", 0.2489, 0.8821, 0.929], ["O", 0.0544, 0.929, 0.7054], ["O", 0.9025, 0.1044, 0.7503], ["O", 0.1579, 0.4358, 0.1015], ["Ti", 0.5997, 0.5105, 0.933], ["O", 0.1479, 0.4307, 0.343], ["Ti", 0.1062, 0.9323, 0.8704], ["Sc", 0.936, 0.1547, 0.9452], ["O", 0.2624, 0.7984, 0.6285], ["Ti", 0.5639, 0.4235, 0.2443], ["N", 0.3138, 0.0915, 0.3748], ["Ti", 0.2966, 0.1631, 0.5232], ["O", 0.2615, 0.3199, 0.4902], ["O", 0.424, 0.0072, 0.7466], ["O", 0.4043, 0.6551, 0.4641], ["O", 0.0999, 0.8693, 0.3866], ["Ti", 0.341, 0.154, 0.84], ["O", 0.5013, 0.4359, 0.8215], ["O", 0.7071, 0.5636, 0.781], ["Ti", 0.948, 0.1778, 0.2359], ["O", 0.5134, 0.21, 0.8183], ["O", 0.1928, 0.0336, 0.5749], ["O", 0.9219, 0.3106, 0.3389], ["N", 0.4592, 0.0113, 0.1897], ["Ti", 0.6363, 0.8143, 0.5076], ["O", 0.9285, 0.5941, 0.7207], ["O", 0.0683, 0.2678, 0.9274], ["Sc", 0.726, 0.31, 0.0646], ["O", 0.0898, 0.1597, 0.3451], ["O", 0.4857, 0.4479, 0.5886], ["Ti", 0.1699, 0.2841, 0.0476], ["O", 0.2128, 0.9572, 0.1634], ["O", 0.5004, 0.2787, 0.2395], ["O", 0.0842, 0.6942, 0.1537], ["Ti", 0.1196, 0.5305, 0.2244], ["O", 0.2686, 0.5267, 0.5869], ["O", 0.6006, 0.1752, 0.0421], ["Ti", 0.472, 0.7049, 0.0313], ["O", 0.8797, 0.2792, 0.5812]]}, "run_times": ["r²SCAN and HSE06 on the channel's crystal in our DFT code (8 atoms): 120 s on 16 vCPUs (Intel Xeon).", "melt and quench of the insulator on the channel with PET-MAD, 10 runs (227 atoms): 478 to 1,334 s each on 16 vCPUs (AMD EPYC, Intel Xeon).", "r²SCAN relaxation of the stack in our DFT code, 10 runs (227 atoms): 184 to 626 s each on 16 vCPUs (AMD EPYC, Intel Xeon).", "melt, quench and vibrations of the glass with PET-MAD, on its energy's gradient, 6 runs (112 atoms): 3,132 to 5,152 s each on 4 vCPUs (AMD EPYC).", "r²SCAN relaxation of the glass in our DFT code, 6 runs (112 atoms): 120 to 508 s each on 16 vCPUs (AMD EPYC).", "levels of the glass in our DFT code, once with HSE06 and twice with dielectric-dependent PBE0, 6 runs (112 atoms): 300 to 1,060 s each on 16 vCPUs (AMD EPYC, Intel Xeon)."]}